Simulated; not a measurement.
{"formula": "Na5Hf2F13", "space_group": "C2/m", "property": "lattice thermal conductivity", "of": {"temperature_K": 300}, "method": {"name": "the phonons' Boltzmann equation with three-phonon, four-phonon and isotope scattering, and wave-like tunnelling between branches, on forces from r²SCAN", "program": "The DFT code, phono3py 4.13 and FourPhonon 1.3, with our own scripts for the force constants", "known_error": "In our tests near 300 K, some in PBEsol, crystals that were too anharmonic for this method or had imaginary modes came out at 0.3 to 4 times the measured value."}, "notes": ["An element's sites are numbered in the order in which the structure lists them.", "Wavevectors q are in the reciprocal axes of the conventional cell.", "The values leave out spin–orbit coupling.", "The remaining notes are on the crystal's structure and ground state.", "The gap of a halide in r²SCAN is typically 25 to 35% too narrow, by our tests."], "caution": "Some of these results are doubtful; see the notes after them.", "values": {"conductivity_W_per_m_K": null}, "structure": {"cell": {"a": 11.526, "b": 5.476, "c": 8.376, "beta": 97.25}, "sites": [["Na", "2a", 0, 0, 0], ["Na", "4i", 0.164, 0, 0.4278], ["Na", "4i", 0.2777, 0, 0.8456], ["Hf", "4i", 0.4268, 0, 0.2558], ["F", "2d", 0, 0.5, 0.5], ["F", "8j", 0.0619, 0.2618, 0.2498], ["F", "8j", 0.1337, 0.2741, 0.9303], ["F", "8j", 0.1814, 0.2624, 0.6429]], "relaxed_in": "r²SCAN", "starting_structure": "a measured one from the Crystallography Open Database"}, "ground_state": {"method": "r²SCAN", "program": "dft", "energy_above_hull_meV_per_atom": 0, "magnetic_order": "none"}, "notes_on_the_results": {"notes": ["The conductivity isn't settled, since at 300 K the calculated widths of its phonons are on average 11.4% of their frequencies, and we trust this perturbation theory only up to 8%. The fitted force constants give no imaginary phonon.", "The solution itself came to 1.01 W/(m K), as a mean over directions. That and the figures below may be far off, and count as no values. In our tests, crystals that were too anharmonic mostly came out at 0.4 to 0.9 times their measured conductivities, but CuI at 4 times. The force constants were fitted to the forces in 70 randomly displaced supercells, with Born charges found by perturbation theory with r²SCAN.", "By direction, the solution came to 0.80 W/(m K) along a, 1.07 along b and 1.14 along c, and its principal values are 0.78, 1.07 and 1.19. The lowest lies 13° from a.", "The heat capacity is 2.73 MJ/(m³ K). In displacements as large as classical thermal motion's, the cubic forces are 20% of the harmonic ones. The strongest bonds set that figure, which says little of a loosely held atom. Over all the modes, most of which carry little heat, the phonons' widths are on average 11.4% of their frequencies. Four-phonon collisions make 24% of the scattering of those that carry the heat.", "Half of the heat is carried by phonons below 47 cm⁻¹, and nine tenths below 317, in a spectrum that reaches 594. Half is carried by free paths of over 4.5 nm, in modes that hold 0.77% of the heat capacity. Half is carried by phonons that are faster than 2.1 km/s, and half by those that live longer than 2.0 ps. These medians follow whichever modes still carry the heat, so more scattering can raise them.", "By frequency, in steps of 50 cm⁻¹ from zero, the shares of the heat are 55, 19, 8, 3, 2, 3, 2, 1, 2 and 3%, with 2% above 500. By branch, counted from the lowest at each wavevector, the first 6 carry 14, 30, 19, 4, 2 and 2%, and the other 54 together 29%.", "These are the 8 modes with the largest shares of the heat on this mesh of 270 wavevectors, each with its number of equivalent wavevectors, its frequency, speed and lifetime, and their joint share: branch 2 at q = (0, 0, 1/5), ×2, 20 cm⁻¹, 2.6 km/s, 18 ps, 5.0%; branch 3 at q = (0, 0, 1/5), ×2, 37 cm⁻¹, 4.3 km/s, 4.5 ps, 3.5%; branch 2 at q = (1/3, 0, 0), ×2, 24 cm⁻¹, 2.4 km/s, 9.9 ps, 2.9%; branch 2 at q = (0, 1/9, 1/5), ×4, 27 cm⁻¹, 2.3 km/s, 7.7 ps, 2.8%; branch 3 at q = (0, 1/9, 0), ×2, 30 cm⁻¹, 3.9 km/s, 5.8 ps, 2.7%; branch 1 at q = (0, 1/9, 1/5), ×4, 24 cm⁻¹, 2.3 km/s, 7.5 ps, 2.7%; branch 3 at q = (1/3, 0, 0), ×2, 42 cm⁻¹, 4.1 km/s, 2.9 ps, 2.4%; branch 3 at q = (1/3, 1/9, 0), ×4, 47 cm⁻¹, 3.5 km/s, 2.5 ps, 2.4%. The modes nearest Γ also stand for the longer waves that the mesh misses, so their shares, and those of the lowest frequencies, depend on the mesh. The four-phonon rates are sampled at random, so the lifetime and share of a mode that is scattered mostly that way can be far off.", "It would be 22% higher without four-phonon scattering, the same with one isotope of each element, and the same by relaxation times, which treat every collision as resisting the flow. Tunnelling between modes gives 49% of it, or 0.49 W/(m K), which is left out of the shares of the heat above. Our own correction for the longest sound waves, which phono3py's mesh samples poorly, gives 8% of the conductivity. In grains of 100 nm, whose walls scatter every phonon, it is 0.97 W/(m K), or 96% as much. That includes 0.49 W/(m K) of tunnelling, which was calculated again with the walls' scattering added to the modes' widths. Of the heat in those grains, tunnelling aside, half is carried below 49 cm⁻¹ and nine tenths below 347, and the lowest three branches carry 60%. With tunnelling, the conductivity within such a grain is 0.75 W/(m K) along a, 1.04 along b and 1.08 along c. Tunnelling isn't calculated again for the mean values without four-phonon scattering and with one isotope of each element, but is held at 0.49 W/(m K).", "By the fitted force constants, the lowest optical mode at Γ is 53 cm⁻¹, with 87% of its kinetic energy on F (34% on F2 and 25% on F1) and 11% on Na (11% on Na2); and the lowest mode of the waves that double the cell, at q = (1, 0, 1/2), is 29 cm⁻¹, moving the atoms mostly along b, with 54% of its kinetic energy on F (22% on F2 and 18% on F1) and 44% on Hf. Under 40 cm⁻¹ the fit can be off by tens of cm⁻¹, and can hide a weak instability. A mode can be low because its atoms are heavy, so these shares needn't show which atom is held most loosely.", "At 300 K its phonons are strongly damped. Heat then also shifts their frequencies, which is left out, and can change the value by a third or more.", "A separate calculation of its harmonic spectrum, by frozen waves, found no imaginary mode at its own wavevectors."]}, "run_times": {"this_property": ["Drawing of randomly displaced supercells: 2 s on 4 vCPUs (AMD EPYC).", "r²SCAN single point, 70 runs: from 8 s (80 atoms, 4 k-points) to 22 s (100 atoms, 6 k-points) on 16 vCPUs (AMD EPYC), summing to 14 min.", "r²SCAN single point, 4 runs (60 atoms, 4 k-points): 15 to 17 s each on 4 vCPUs (AMD EPYC), summing to 65 s.", "r²SCAN DFPT permittivity and Born charges with their ground state (20 atoms, 36 k-points, further k-points of its own for the field's response): 16 s on 16 vCPUs (AMD EPYC).", "phono3py and FourPhonon, phonon Boltzmann transport with three-phonon scattering and randomly sampled four-phonon processes, after a fit of force constants to given forces (20 atoms, 270 three-phonon q-points): 4.0 min on 16 vCPUs (Intel Xeon).", "Together these used 5.0 vCPU-hours."]}}